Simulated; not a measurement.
{"property": "capture of carriers at a defect's level", "host": "monoclinic HfO₂", "formula": "HfO2", "space_group": "P2_1/c", "defect": "Mg on a site of Hf next to Si on a site of Hf", "symbol": "Mg_Hf–Si_Hf", "level": "(-1/-2)", "method": "Every value is calculated by DFT, and not measured, in our plane-wave PAW DFT code. Each is under its method's name: the screened hybrid HSE06; DD-r²SCAN, which is r²SCAN with a share of 1/ε∞ = 0.22 of unscreened exact exchange; the middle-range hybrid HISS; or plain r²SCAN, whose gap is too narrow. The cell has 144 sites, on r²SCAN's lattice, with one mean-value k-point and smooth cutoffs centred on 510 eV (HSE06 and HISS) and 540 eV (DD-r²SCAN and r²SCAN). Each charge's start came from a search of many sites, shapes and spins in r²SCAN and HSE06, on an earlier build. HSE06 relaxed those starts. To find two states that a downhill path joins, one charge's structure is then given the other charge and relaxed. Each method relaxed both states at those spins, and followed each along the line through the minima, with closed shells kept unpolarised. Lower electronic states were searched for at both minima's structures, and not at the other points. The points take a looser SCF tolerance than the default, which moved a test's energy by under 0.2 meV. Where the carrier leaves its orbital on the defect, the difference of the two curves is extended as a straight line. Levels have Kumagai and Oba's correction (Phys. Rev. B 89, 195205), and count from that method's own band edges. The ions beyond the cell are added, as a second vibration that a point charge displaces, to the relaxation energies, Huang–Rhys factors, light, barriers and cross-sections. Cross-sections follow Alkauskas, Yan and Van de Walle (Phys. Rev. B 90, 075202), on each method's anharmonic curves. All take HSE06's electron–phonon coupling with the bands within 26 meV of the edge, uncorrected for the cell's charge, and a point charge's Sommerfeld factor at HSE06's harmonic mean mass. That analysis is by our own code. There is no spin–orbit coupling, dispersion term, vibrational entropy or narrowing of the gap by vibrations.", "lab_check": {"result": "This kind missed most of the marks that were set before it was compared with measurements. Only its levels passed. The figures are HSE06's, mostly for Si, Ge and GaN, and no gate oxide or silicon nitride was checked.", "levels": "Passed in HSE06 and DD-r²SCAN, and missed in the other two. 55 of 57 were found, and missed by 0.13 eV on average (10% of the gap), and by up to 0.67. DD-r²SCAN's missed by 0.13, HISS's by 0.18 and r²SCAN's by 0.28. Differences within a host missed by 0.14 eV, which is 90% of their mean size, though those over 0.2 eV had the right sign in 93% of pairs. The only three in oxides (Ga₂O₃ and ZnO) were all about 0.4 eV too shallow (34 to 71% of their depth). HSE06's gaps of GaN and AlN are 8% too narrow, and the other hybrids' 5 to 16% too wide. Oxides' gaps may be further off.", "relaxation_energies": "Missed. 20 were too large by 0.17 eV on average (53% of the measured mean), as an offset and not a factor, and the other hybrids' were larger still. In GaN about 0.07 eV of that comes from how the measured ones are defined. Changes within a host were good to 28%, and those over 0.1 eV had the right sign in 96% of pairs. Ten phonon energies were 37% too low, largely as they leave out the ions beyond the cell.", "light": "Missed. All 16 energies were too low, by 0.45 eV on average (17%; DD-r²SCAN's missed by 12% and HISS's by 11%) and by up to 1.3 in ZnO, though changes over 0.2 eV within a host all had the right sign. Ten widths in GaN were within 11% on average, but their order was unreliable.", "cross_sections": "Missed badly. 30 of 44 got a value. The 16 that release under three times their relaxation energy were off by a median factor of 10, and by up to 10⁵. The other 14 were off by a median factor of about 6,000, and by up to 10¹⁰ or more, nearly all too low, as were all 7 at attractive centres.", "barriers": "Missed. The cross-sections' own had a value for only 11, which missed by 0.02 eV on average, or as much as their size. Of the 16 classical barriers on the curves, 8 were under 0.1 eV, and the rest were 0.12 to 2.3 eV. So a high barrier or a small cross-section here doesn't show that the real capture is slow."}, "known_error": "A random sample, of 69 levels of 25 defects, was repeated in HSE06 in a cell about twice as large, at one k-point. In gaps over 2 eV the levels moved by 0.3% of the gap on average, the relaxation energies by 1.5% of their mean and the barriers by 5% of theirs. In narrower gaps those were 1.3%, 7% and 27%, the last mostly in a few cases. Cross-sections typically moved under twofold, but at worst by over 10⁵ (in Ge). By the later, fuller set of those repeats, about one in nine distances between the minima, and one in seven Huang–Rhys factors, moved by 10% or more. Searching 26 crossings in all coordinates changed their barriers by about 20% of their mean, and lowered 5 by over 0.1 eV. In a small cell, VASP's HSE06 repeated 172 sums of the two relaxation energies to 0.3% of their mean in the wider gaps, and to 0.5% in the narrower. In one more it ended in another electronic state, and was 55% higher. A barrier that rests on an extended curve is rough. Searching 61 defects again, with three times the random moves, found a lower state at 7 of their 183 stable charges (4%).", "definitions": "Q is the mass-weighted distance along the straight line from the higher charge's minimum (x = 0) to the lower's (x = 1). A charge's relaxation energy is its energy at the other's structure above its own minimum. Its phonon energy is from the cell's curvature along Q about that minimum, and its Huang–Rhys factor counts the phonons in its relaxation. A barrier on the curves is the least classical energy at which the two states meet, with the carrier at its band's edge. Tunnelling or a crossing off the line can make a real activation energy far lower, and a repulsive centre's field adds to it. Marcus's is (released − λ)²/4λ, for the mean relaxation energy λ, where the two are within twofold. A capture is inverted if it releases more than the final charge's relaxation energy. Light's energies are vertical ones, between the level and that band's edge. They're given where they lie in the gap and both charges keep the carrier on the defect, and don't show that it glows. A width is at half height, for a Gaussian. It takes one vibration along the line for all those in the cell, and so is narrower than they would give wherever soft and stiff ones both take part. A cross-section is for direct capture by many phonons alone, into one final structure, and is the coefficient over √(3kT/m), with the density-of-states mass. It leaves out capture through excited or hydrogen-like states, other vibrations, Auger capture and light, so a real one can be far larger. The carrier is taken to be in its band, though many oxides trap holes by themselves. A host's atom between the sites, with an empty site beside it, has sometimes just swung aside by about 1 Å, with its bonds whole. A small v is a vacancy.", "notes_with_values_in_HSE06_unless_they_name_another_method": ["In this host HSE06 traps a hole with no defect, about 0.11 eV from its band's edge. So a defect binds one only by as much as its level is deeper than that.", "Some of these results are doubtful; see the notes after them."], "band_gap_eV": {"HSE06": 5.72, "DD-r²SCAN": 6.58, "HISS": 6.58, "r²SCAN": 4.59}, "level_above_valence_band_eV": {"HSE06": 0.91, "DD-r²SCAN": 1.41, "HISS": 1.48, "r²SCAN": 0.5}, "distance_between_the_minima_u½Å": {"HSE06": 2.83, "DD-r²SCAN": 2.92, "HISS": 2.99, "r²SCAN": 3.24}, "longest_move_of_an_atom_Å": {"HSE06": 0.15, "DD-r²SCAN": 0.15, "HISS": 0.16, "r²SCAN": 0.3}, "part_of_each_relaxation_energy_from_ions_beyond_the_cell_eV": 0.28, "states": [{"charge": -1, "net_spin_μB": 1, "structure_in_HSE06": "One Mg lies on a 7-fold site of Hf, with 6 O at 2.02 to 2.17 Å. One Si lies 0.78 Å from a 7-fold site of Hf, with 4 O at 1.64 to 1.68 Å. Those two atoms are 3.06 Å apart.", "relaxation_is_a_rough_one_from_an_extended_curve_in": "HSE06, DD-r²SCAN, HISS and r²SCAN", "relaxation_energy_eV": {"HSE06": 1.18, "DD-r²SCAN": 1.25, "HISS": 1.48, "r²SCAN": 0.87}, "phonon_energy_meV": {"HSE06": 31, "DD-r²SCAN": 32, "HISS": 33, "r²SCAN": 24}, "Huang_Rhys_factor": {"HSE06": 32.0, "DD-r²SCAN": 34.0, "HISS": 39.0, "r²SCAN": 27.0}}, {"charge": -2, "net_spin_μB": 0, "structure_in_HSE06": "One Mg lies on a 7-fold site of Hf, with 6 O at 1.99 to 2.20 Å. One Si lies 0.74 Å from a 7-fold site of Hf, with 4 O at 1.63 to 1.69 Å. Those two atoms are 3.11 Å apart.", "relaxation_energy_eV": {"HSE06": 1.43, "DD-r²SCAN": 1.53, "HISS": 1.61, "r²SCAN": 1.43}, "phonon_energy_meV": {"HSE06": 37, "DD-r²SCAN": 37, "HISS": 38, "r²SCAN": 30}, "Huang_Rhys_factor": {"HSE06": 35.0, "DD-r²SCAN": 37.0, "HISS": 39.0, "r²SCAN": 41.0}}], "electron_capture": {"reaction": "Mg_Hf–Si_Hf(-1) + e⁻ → Mg_Hf–Si_Hf(-2)", "centre": "repulsive", "energy_released_eV": {"HSE06": 4.81, "DD-r²SCAN": 5.17, "HISS": 5.09, "r²SCAN": 4.09}, "Marcus's_barrier_eV": {"HSE06": 2.35, "DD-r²SCAN": "over 2.5", "HISS": 2.04, "r²SCAN": 1.88}, "emitted_light_eV": {"HSE06": 3.38, "DD-r²SCAN": 3.64, "HISS": 3.48, "r²SCAN": 2.66}, "its_width_at_0_K_eV": {"HSE06": 0.59, "DD-r²SCAN": 0.6, "HISS": 0.61, "r²SCAN": 0.61}, "doubts_on_the_cross_section": "In HSE06 the capture releases over three times its relaxation energy, where one vibration gives far too little, and other routes usually take over.", "direct_multiphonon_cross_section_at_300_K_cm²": {"HSE06": "under 1e-24", "DD-r²SCAN": "under 1e-24", "HISS": "under 1e-24"}, "in_HSE06": {"coupling_eV_per_u½Å": 0.01, "coupling_taken_at": "Mg_Hf–Si_Hf(-1)", "Sommerfeld_factor_at_300_K": 0.009}}, "hole_capture": {"reaction": "Mg_Hf–Si_Hf(-2) + h⁺ → Mg_Hf–Si_Hf(-1)", "centre": "attractive", "energy_released_eV": {"HSE06": 0.91, "DD-r²SCAN": 1.41, "HISS": 1.48, "r²SCAN": 0.5}, "barrier_rests_on_an_extended_curve_in": "HSE06, DD-r²SCAN, HISS and r²SCAN", "barrier_on_the_curves_eV": {"HSE06": 0.02, "DD-r²SCAN": 0.01, "HISS": 0.0, "r²SCAN": 0.05}, "Marcus's_barrier_eV": {"HSE06": 0.03, "DD-r²SCAN": 0.0, "HISS": 0.0, "r²SCAN": 0.09}, "absorbed_light_that_frees_the_carrier_eV": {"HSE06": 2.34, "DD-r²SCAN": 2.94, "HISS": 3.1, "r²SCAN": 1.92}, "doubts_on_the_cross_section": "A value over 1.4e-14 cm² passes what s-wave scattering allows at 300 K, so it only shows that the capture is very fast.", "direct_multiphonon_cross_section_at_300_K_cm²": {"HSE06": 1.7e-12, "DD-r²SCAN": 3.2e-12, "HISS": 3.3e-12}, "its_range_among_the_hybrids_in_decades": 0.3, "in_HSE06": {"coupling_eV_per_u½Å": 0.061, "coupling_taken_at": "Mg_Hf–Si_Hf(-1)", "Sommerfeld_factor_at_300_K": 30.0, "coefficient_at_300_K_cm³_per_s": 1.1e-05, "cross_section_cm²": {"150 K": 3.4e-12, "450 K": 1.1e-12}, "its_activation_energy_near_300_K_eV": -0.03}}, "agreement_between_methods": {"the_level_lies": {"in the gap's lower half": "HSE06, DD-r²SCAN, HISS and r²SCAN"}, "the_lower_barrier_on_the_curves_is": {"the hole's": "HSE06, DD-r²SCAN, HISS and r²SCAN"}, "the_electron's_capture_is": {"inverted": "HSE06, DD-r²SCAN, HISS and r²SCAN"}, "the_hole's_capture_is": {"not inverted": "HSE06 and r²SCAN", "inverted": "DD-r²SCAN and HISS"}, "range_of_λ_among_the_hybrids_as_percent_of_its_mean": 17}, "atoms_in_HSE06": {"orbital_that_takes_the_carrier": "By Löwdin's projections at x = 0.5 and one k-point, which can make like atoms differ, it has 61% on O5 (mostly p), 9% on O10 (mostly p) and 5% on O11 (mostly p), and 5% on the half of the atoms that is furthest from the defect.", "bonds_and_near_distances_that_change_most_Å_from_-1_to_-2": ["Hf2–O5 2.150 → 1.958", "Hf1–O5 2.217 → 2.058", "O13–Hf2 2.145 → 2.296", "O6–Mg1 2.086 → 2.195", "Hf1–O12 2.097 → 2.180", "O10–Hf3 2.169 → 2.100"], "columns": "atom | place at x = 0, in Å from the defect's middle | move to x = 1, in Å | moments at x = 0 and 1, in μB | Bader charges likewise", "nearest_atoms": ["Si1 | 0.45 0.88 -1.17 | -0.02 0.05 -0.01 | 0.00 0.00 | 3.28 3.27", "Mg1 | -0.45 -0.88 1.17 | 0.13 -0.07 0.01 | 0.01 0.00 | 1.76 1.77", "O1 | 0.93 0.42 0.34 | -0.06 0.11 0.01 | 0.04 0.00 | -1.56 -1.57", "O2 | 1.11 -0.15 -2.27 | -0.01 0.01 0.01 | 0.00 0.00 | -1.55 -1.55", "O3 | -1.17 0.54 -0.96 | -0.02 0.02 -0.04 | 0.00 0.00 | -1.58 -1.57", "O4 | 1.48 2.21 -1.26 | 0.02 0.03 -0.04 | 0.01 0.00 | -1.54 -1.54", "O5 | 1.23 -1.99 1.34 | 0.13 0.00 0.03 | 0.78 0.00 | -0.87 -1.39", "O6 | -1.98 0.32 1.93 | 0.02 -0.01 -0.01 | 0.00 0.00 | -1.46 -1.46", "O7 | 0.37 -0.14 2.98 | 0.00 -0.01 0.00 | 0.00 0.00 | -1.38 -1.39", "O8 | -1.52 -2.40 2.21 | 0.00 -0.01 0.01 | 0.01 0.00 | -1.43 -1.43", "O9 | -1.09 -2.19 -0.45 | 0.02 0.00 0.00 | 0.00 0.00 | -1.44 -1.45", "Hf1 | 2.05 -1.18 3.23 | -0.02 -0.07 -0.06 | 0.00 0.00 | 2.76 2.75", "O10 | 0.89 -2.74 3.83 | -0.03 0.01 0.11 | 0.07 0.00 | -1.33 -1.36", "O11 | 0.79 -4.46 0.30 | 0.00 -0.05 -0.05 | 0.03 0.00 | -1.35 -1.37", "Hf2 | 2.56 -3.47 0.53 | -0.08 0.09 0.05 | 0.01 0.00 | 2.77 2.74", "O12 | 2.71 0.27 4.61 | 0.01 -0.01 -0.01 | 0.00 0.00 | -1.41 -1.42", "Hf3 | 1.64 -3.40 5.76 | -0.01 0.01 0.02 | 0.00 0.00 | 2.77 2.77", "O13 | 3.56 -4.95 -0.65 | 0.02 -0.02 -0.01 | 0.00 0.00 | -1.41 -1.42"]}, "curves_in_HSE06": {"columns": "x | Q in u½Å | the cell's energy in eV above its own minimum, of Mg_Hf–Si_Hf(-1) | of Mg_Hf–Si_Hf(-2). Brackets mark a point that the curve leaves out, as one charge's electrons are changing their state there or before it, and a dash one that wasn't obtained.", "points": ["-1.66 | -4.68 | 2.605 | 7.058", "-1.22 | -3.44 | 1.401 | 5.066", "-0.80 | -2.26 | 0.601 | 3.443", "-0.40 | -1.12 | 0.147 | 2.149", "0.00 | 0.00 | 0.000 | 1.146", "0.25 | 0.71 | 0.056 | 0.661", "0.50 | 1.41 | 0.215 | 0.302", "0.75 | 2.12 | (0.424) | 0.078", "1.00 | 2.83 | (0.531) | 0.000", "1.34 | 3.78 | (0.694) | 0.153", "1.66 | 4.71 | (1.140) | 0.617", "1.98 | 5.61 | (1.919) | 1.418", "2.31 | 6.53 | (3.096) | 2.621"]}, "host_crystal": {"primitive_cell_Å": ["5.1136 0.0000 -0.0068", "0.0000 5.1816 0.0000", "-0.8647 0.0000 5.2237"], "supercell_matrix": [[-1, 2, -1], [1, 2, 1], [2, -1, -1]], "nearest_image_Å": 12.4, "means_over_directions_in_r²SCAN": {"optical_permittivity": 4.55, "static_permittivity": 17.6, "mean_longitudinal_optical_phonon_meV": 83}, "masses_of_one_band_and_valley_in_HSE06": {"electron": {"density_of_states": 1.6, "harmonic_mean": 1.3}, "hole": {"density_of_states": 3.1, "harmonic_mean": 2.7}}}, "notes_on_the_results": {"notes_with_values_in_HSE06_unless_they_name_another_method": ["This Mg_Hf–Si_Hf(-1) lies 0.44 eV above the lowest that was found at that charge, and so is metastable. The level between the two charges' lowest states is at 1.35 eV from the valence band's edge.", "Mg_Hf–Si_Hf(-1) is never the lowest charge (a negative U), by at least 0.30 eV: 0 and -2 are equal at 1.64 eV from the valence band's edge.", "In HSE06 the carrier changes its orbital on the defect between the minima. The curves keep to one orbital, so barriers beyond that change are less sure.", "In r²SCAN an atom ended over 0.25 Å from its start, so the values are for another structure than HSE06's."]}, "run_times": ["HSE06 relaxation and search for lower electronic states in our DFT code, 4 runs (144 atoms): 30 to 51 s each on one H100.", "HSE06 in our DFT code: both charges' relaxations, the points of both curves, and the searches for lower electronic states (144 atoms): 292 s on one H100.", "HSE06 relaxation of the perfect supercell, and band edges in the primitive cell, in our DFT code (144 atoms): 19 s on one H200.", "HSE06 electron–phonon couplings with the band edges in our DFT code (144 atoms): 129 s on one H100.", "DD-r²SCAN in our DFT code: both charges' relaxations, the points of both curves, and the searches for lower electronic states (144 atoms): 336 s on one H100.", "DD-r²SCAN relaxation of the perfect supercell, and band edges in the primitive cell, in our DFT code (144 atoms): 17 s on one H200.", "HISS in our DFT code: both charges' relaxations, the points of both curves, and the searches for lower electronic states (144 atoms): 328 s on one H100.", "HISS relaxation of the perfect supercell, and band edges in the primitive cell, in our DFT code (144 atoms): 49 s on one H200.", "r²SCAN in our DFT code: both charges' relaxations, the points of both curves, and the searches for lower electronic states (144 atoms): 1,623 s on 32 vCPUs (AMD EPYC 9755).", "r²SCAN relaxation of the perfect supercell, and band edges in the primitive cell, in our DFT code (144 atoms): 20 s on 32 vCPUs (AMD EPYC)."]}